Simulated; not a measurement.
{"material": "amorphous Ge₃₅Sb₇Te₃₁.₉S₂₆.₁", "family": "chalcogenide glasses", "design": {"Ge": 35, "As": 0, "Sb": 7, "Si": 0, "Ga": 0, "chalcogens": {"Te": 55, "S": 45}}, "nominal_atomic_percent": {"Ge": 35, "Sb": 7, "Te": 31.9, "S": 26.1}, "method": "A learned potential (a NEP fitted to r²SCAN-D3) cooled 16 melts of about 400 atoms from 1400 K at 0.5 K/ps in LAMMPS. The melts were cooled under 0.1 GPa, which was then released. The densities and neighbours are the potential's, at 300 K, over the 16 that stayed amorphous. The mean coordination counts an atom's neighbours, which lie within 1.18 times the sum of the covalent radii. The neighbours are counted in the same way. The rest are means over small cells, which the potential quenched faster. r²SCAN-D3 in the DFT code relaxed the atoms without spin, in a cell whose volume the potential had set, and HSE06 was run on the result. A gap lies between a cell's highest filled and lowest empty levels at Γ. The gap without tail states leaves about four orbitals per hundred atoms out of each band. The formation energy is from the elements' crystals, with no correction. The quench is many orders of magnitude faster than any real melt's, and the glass has no hydrogen or pores, so a deposited film may be denser or lighter. This composition may crystallise or unmix when it is really melted. In tests r²SCAN-D3 lowered the potential's resting cells by 20 to 75 meV/atom, so the potential's structures are approximate.", "check_against_measurements": {"summary": "This method's density was compared with 44 bulk chalcogenide glasses. It was 5% low on average and 12% low at worst, and a change between any two was off by 4.4% (root mean square). Between like glasses of one series it did no better than keeping the volume of an atom constant. The error follows the composition, for a reason that is unchecked. Ge–As–Se glasses with at most 25% Ge and at least 60% Se were 6 to 10% too light and GeS₂ 12%, while selenides with 33 to 40% Ge were within 2%, glasses with Ga within about 3%, and tellurides 0 to 5% too light. The number density is the same quantity over the known mean mass, so it has the same errors. No deposited film was compared, and nor was any gap, formation energy or coordination number.", "properties": {"density": {"bar": "met", "least_change_taken_as_resolved": "13%"}, "number density": {"bar": "met", "least_change_taken_as_resolved": "13%"}}}, "density_g_per_cm3": {"mean": 4.581, "standard_error": 0.009}, "atoms_per_nm3": {"mean": 33.234, "standard_error": 0.069}, "mean_coordination": {"mean": 2.852, "standard_error": 0.006}, "formation_energy_ev_per_atom": {"mean": -0.074, "standard_error": 0.005}, "r2scan_gap_ev": {"mean": 0.666, "standard_error": 0.069}, "r2scan_gap_without_tail_states_ev": {"mean": 1.215, "standard_error": 0.038}, "hse06_gap_ev": {"mean": 0.974, "standard_error": 0.086}, "hse06_gap_without_tail_states_ev": {"mean": 1.577, "standard_error": 0.051}, "each_glass_density_g_per_cm3": [4.608, 4.629, 4.56, 4.591, 4.535, 4.606, 4.552, 4.57, 4.541, 4.638, 4.632, 4.55, 4.627, 4.585, 4.546, 4.532], "neighbours": {"Ge": {"Ge": {"number": 0.516, "distance_angstrom": 2.564}, "Sb": {"number": 0.05, "distance_angstrom": 2.768}, "S": {"number": 1.409, "distance_angstrom": 2.302}, "Te": {"number": 1.702, "distance_angstrom": 2.721}}, "Sb": {"Ge": {"number": 0.252, "distance_angstrom": 2.768}, "Sb": {"number": 0.049, "distance_angstrom": 2.951}, "S": {"number": 0.839, "distance_angstrom": 2.521}, "Te": {"number": 2.147, "distance_angstrom": 2.946}}, "S": {"Ge": {"number": 1.89, "distance_angstrom": 2.302}, "Sb": {"number": 0.225, "distance_angstrom": 2.521}}, "Te": {"Ge": {"number": 1.868, "distance_angstrom": 2.721}, "Sb": {"number": 0.471, "distance_angstrom": 2.946}, "Te": {"number": 0.114, "distance_angstrom": 2.929}}}, "small_cells": {"asked": 6, "relaxed": 6, "with_hse06": 6, "whose_relaxation_ended_early": 0, "with_crystalline_order": 0}, "run_times": ["a learned potential's quench at 0.5 K/ps in LAMMPS, 4 melts to a run, 4 runs (399 to 401 atoms): 8,792 to 9,009 s each on 4 vCPUs (AMD EPYC).", "a learned potential's quench of 6 small cells in LAMMPS (81 atoms): 309 s on 4 vCPUs (AMD EPYC).", "r²SCAN-D3 relaxation, 6 runs (78 to 82 atoms): 78 to 334 s each on 16 vCPUs (AMD EPYC, Intel Xeon).", "r²SCAN-D3 single point, 6 runs (78 to 82 atoms): 8 to 14 s each on 16 vCPUs (AMD EPYC).", "HSE06 single point, 6 runs (78 to 82 atoms): 26 to 42 s each on 16 vCPUs (AMD EPYC)."]}